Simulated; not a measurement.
{"formula": "CoSbS3", "space_group": "Pnma", "property": "point defect", "of": {"defect": "N on S's site", "site": ["S", "4c", 0.2813, 0.25, 0.2067]}, "method": {"name": "r²SCAN supercell at one k-point, searched from several starting structures in PBEsol, corrected for its size, and set against HSE06's band edges", "program": "VASP 6.6.1, with our DFT code for the band edges and the permittivity, and pydefect 0.10.1 for the correction", "known_error": "Twenty-four acceptors' levels were 0.26 eV from measured ones on average, and mostly too deep; formation energies were 0.5 eV off for Schottky and Frenkel pairs, nearly all in halides, and a like calculation of neutral oxygen vacancies was 0.8 eV off."}, "notes": ["Charges from +1 to −1 were calculated, in a supercell of 80 atoms whose images lie 11.1 Å apart. There, at one mean-value k-point, away from Γ, VASP relaxed twelve defect structures with PBEsol, and then, with r²SCAN, the best at each charge that the defect held. A relaxation stops, often at its first step in the second functional, once it is predicted to gain under 4 meV more in the first or 8 meV in the second, and that gain is counted. One that runs out of steps may have up to 50 meV left. The size correction (after Kumagai and Oba) uses a static permittivity of 19 to 62 by axis. Of three sites it is on the one that is lowest at a charge of −1, by 0.90 and 1.02 eV in PBEsol. Its other charges were started only there, and on another site its levels may differ.", "This method can miss carriers that trap themselves on low-spin Co in its oxides, so it may miss one on Co here, and a shallow level may in truth be deep.", "N₂ is taken as no richer than at 1000 K and 1 bar, and all else is at 0 K.", "Only the nearest neighbours are listed, so longer bonds may be left out. HSE06 may make the gap of a non-magnetic compound of Co far too wide, as it does pyrite's by over 1 eV, so levels may lie nearer one edge or both than is given. The edges' error also passes into the formation energies of charged states, and of those with a shallow or localised carrier."], "caution": "Some of these results are doubtful; see the notes after them.", "structure": {"cell": {"a": 8.502, "b": 3.537, "c": 12.551}, "sites": [["Co", "4c", 0.1565, 0.25, 0.0463], ["Sb", "4c", 0.0191, 0.25, 0.6653], ["S", "4c", 0.1831, 0.25, 0.4925], ["S", "4c", 0.2813, 0.25, 0.2067], ["S", "4c", 0.4991, 0.25, 0.5969]], "relaxed_in": "r²SCAN", "starting_structure": "a calculated one from the Alexandria database"}, "values": {"host_band_gap_eV": 1.05, "stable_charges": [0, -1], "transition_levels": [{"charges": "0/-1", "above_valence_band_eV": 0.01, "below_conduction_band_eV": 1.04, "kind": "shallow acceptor"}], "formation_energy_with_fermi_level_at_valence_band_top_eV": {"+1": 3.13, "0": 2.99, "-1": 3.0}, "formation_energy_with_fermi_level_in_mid_gap_eV": 2.47, "growth_for_these_energies": {"favours_the_defect": "most", "chemical_potentials_from_elements_at_0_K_eV": {"N": -1.03, "S": -0.18}, "in_equilibrium_with": ["the phases into which the crystal would decompose, in its place", "N₂ gas at 1000 K and 1 bar", "solid CoS₂ from the Materials Project", "solid Co₃S₄ from the Materials Project"]}}, "ground_state": {"method": "r²SCAN", "program": "our DFT code", "energy_above_hull_meV_per_atom": 36, "magnetic_order": "none"}, "notes_on_the_results": {"notes": ["Aligned by the mean electrostatic potential, HSE06's valence-band top lies 0.39 eV below r²SCAN's, and its conduction-band bottom 0.20 eV above r²SCAN's, whose gap is 0.46 eV with the supercell's settings. These values leave out spin–orbit coupling, which hardly changes the ground state's gap. Unless it is said below, a deep level stays put while those edges move, so its depth changes by that edge's shift.", "The level (0/−1) is shallow: no deeper state of its hole was found by a search that began in PBEsol, and a hydrogen-like model with a calculated band mass of 0.78 free-electron masses binds it by roughly 0.011 eV. No positive state was found to be stable in the gap (though the crossing (+1/−1) lies only 0.07 eV inside the valence band).", "At a charge of −1, it has 1 Co at 2.02 Å and 2 Sb at 2.05 Å, where S had 1 Co at 2.28 Å and 2 Sb at 2.51 Å, and lies 0.4 Å off the site.", "At a charge of +1 it or the atoms near it can rearrange, but the best such structure that was found misses being stable by 0.14 eV where it comes nearest: it has 1 S at 1.77 Å, 1 Co at 2.10 Å and 2 Sb at 2.13 to 2.26 Å, where S had 1 Co at 2.28 Å and 2 Sb at 2.51 Å, and lies 1.4 Å off the site, and 2 Sb atoms have moved 0.6 to 0.7 Å off their sites.", "These energies put the crystal 36 meV per atom above its competing phases of other formulas, so it is taken as level with them, which narrows the chemical potentials' range or fixes them.", "The remaining notes are on the crystal's structure and ground state.", "In r²SCAN, a gap as narrow as this crystal's is often half the real one, or less."]}, "run_times": {"this_property": ["Our DFT code, r²SCAN single point (20 atoms, 32 k-points): 16 s on 4 vCPUs (Intel Xeon).", "Our DFT code, r²SCAN single point (20 atoms, 165 k-points): 17 s on 16 vCPUs (Intel Xeon).", "Our DFT code, HSE06 single point with band energies (20 atoms, 48 k-points, bands at 5 k-points): 94 s on 32 vCPUs (AMD EPYC).", "Our DFT code, r²SCAN single point with band energies (20 atoms, 64 k-points, bands at 4 k-points): 33 s on 4 vCPUs (Intel Xeon).", "Our DFT code, r²SCAN DFPT Γ-point phonons, permittivity and Born charges with their ground state (20 atoms, 60 k-points, further k-points of its own for the field's response): 5.7 min on 16 vCPUs (Intel Xeon).", "Our DFT code, r²SCAN DFPT Γ-point phonons with their ground state (20 atoms, 240 k-points): 4.7 min on 16 vCPUs (Intel Xeon).", "pydefect, finite-size charge corrections, 11 runs: 2 to 3 s each on 4 vCPUs, summing to 30 s.", "Its runs, timed or not, include those on the perfect crystal, and any on an element, but not those behind its hull of competing phases."]}}